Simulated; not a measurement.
{"formula": "Sr3Ta2MoO9", "space_group": "P-3m1", "property": "relaxed structure and formation energy", "method": {"name": "r²SCAN+U (U = 2.7 eV on Mo)", "program": "dft", "known_error": "On oxides and halides with a U in our tests, it missed measured formation enthalpies by 0.03 eV per atom and volumes by 1% on average. Its competing phases and elements may have used one too. Put on one zero, their energies agreed within 0.13 meV per atom in nine of ten, but about one magnetic run in fifty ended in another state."}, "notes": ["A learned potential took the relaxation's first steps, and DFT finished it. No distortion of lower symmetry was looked for, except any that an order of spins or orbitals brings, so the crystal may be unstable against one.", "The values with spin–orbit coupling rest on a further run, with no atom moved and the spins started along c. All the others leave it out.", "The hull is built from a list of measured and predicted phases of these elements, in the same method. Most of those were relaxed by a learned potential and then loosely by DFT, which in a few left the potential's cell as it was.", "The energies of the metals with a U, and of O₂, F₂ and Cl₂, each have a shift that is fitted to measured formation enthalpies.", "The states at the Fermi level are averaged over about 0.1 eV.", "A label such as Sr1 counts that element's sites, in the structure's order.", "The formation energy is relative to fcc Sr (ferromagnetic in r²SCAN, unlike the real metal; the moments lower that metal by about 8 meV per Sr atom), bcc Ta, Mo's fitted energy and O₂'s fitted energy.", "Our list of phases has no other structure of this formula, so none was compared.", "r²SCAN+U can choose the wrong magnetic order, or give one to a crystal that really has none."], "caution": "Some of these results are doubtful; see the notes after them.", "values": {"formation_energy_eV_per_atom": -3.118, "energy_above_hull_meV_per_atom": 84, "band_gap_eV": 0.0, "states_at_fermi_level_per_eV_per_atom": 0.12, "unenhanced_sommerfeld_coefficient_mJ_per_K2_per_mol_of_atoms": 0.29, "density_g_per_cm3": 7.24, "volume_Å3_per_atom": 13.22, "magnetic_order": "ferromagnetic", "kind_of_order_is_decided_in_this_method": true, "net_moment_μB_per_formula_unit": 2.0, "formation_energy_with_spin_orbit_eV_per_atom": -3.117, "band_gap_with_spin_orbit_eV": 0.0, "states_at_fermi_level_with_spin_orbit_per_eV_per_atom": 0.13, "dimensions_of_bonding": 3, "is_polar": false, "nearest_neighbours_Å": {"Ta–O": 1.96, "Mo–O": 2.08, "Sr–O": 2.84}, "neighbours": {"Sr1": "12 O (6 at 2.84 and 6 at 2.86 Å) [SrO₁₂ cuboctahedron]", "Sr2": "12 O (3 at 2.84, 6 at 2.86 and 3 at 2.90 Å) [SrO₁₂ cuboctahedron]", "Ta": "6 O (3 at 1.96 and 3 at 2.03 Å) [TaO₆ octahedron]", "Mo": "6 O at 2.08 Å [MoO₆ octahedron]", "O1": "2 Ta at 2.03 Å (180° apart) and 4 Sr (2 at 2.86 and 2 at 2.90 Å)", "O2": "1 Ta at 1.96 Å, 1 Mo at 2.08 Å (Ta–O–Mo 178°) and 4 Sr (2 at 2.84 and 2 at 2.86 Å)"}, "shortest_distances_of_other_pairs_Å": {"Sr–Ta": 3.45, "Sr–Mo": 3.48, "Sr–Sr": 3.99}, "lowest_mixture_of_other_formulas": [{"formula": "Sr5Ta4O15", "space_group": "P-3c1", "share_of_atoms": 0.533, "formation_energy_eV_per_atom": -3.421, "structure_is_from": "the Materials Project"}, {"formula": "Sr2TaMoO6", "space_group": "P2_1/c", "share_of_atoms": 0.444, "formation_energy_eV_per_atom": -3.1, "structure_is_from": "Alexandria"}, {"formula": "Mo", "share_of_atoms": 0.022}], "energy_above_that_mixture_meV_per_atom": 84}, "structure": {"cell": {"a": 5.712, "c": 7.02}, "sites": [["Sr", "1a", 0, 0, 0], ["Sr", "2d", "1/3", "2/3", 0.3404], ["Ta", "2d", "1/3", "2/3", 0.8318], ["Mo", "1b", 0, 0, 0.5], ["O", "3e", 0.5, 0, 0], ["O", "6i", 0.1702, 0.8298, 0.6741]], "relaxed_in": "r²SCAN+U (U = 2.7 eV on Mo)", "before_relaxation": {"source": "a calculated one from the Alexandria database", "space_group": "P-3m1", "cell": {"a": 5.777, "c": 7.103}, "sites": [["Sr", "1a", 0, 0, 0], ["Sr", "2d", "1/3", "2/3", 0.3397], ["Ta", "2d", "1/3", "2/3", 0.8328], ["Mo", "1b", 0, 0, 0.5], ["O", "3e", 0.5, 0, 0], ["O", "6i", 0.1707, 0.8293, 0.6751]]}}, "notes_on_the_results": {"notes": ["Through its 12 O, Sr1 shares faces with 6 Sr, 6 Ta and 2 Mo, and corners with 12 Sr. Through its 12 O, Sr2 shares faces with 6 Sr, 5 Ta and 3 Mo, and corners with 12 Sr. Through its 6 O, Ta shares faces with 8 Sr, and corners with 3 Ta (Ta–O–Ta 180°) and 3 Mo. Through its 6 O, Mo shares faces with 8 Sr, and corners with 6 Ta.", "The lowest calculated mixture of competing phases rests on the fitted energy of Mo, with which that metal's compounds are usually off by 0.1 eV for each of its atoms, and seldom by over 0.3. Alloys and other metal-rich compounds of Mo are left out in r²SCAN+U, and one of them might lower the mixture.", "The Mo ions lie on a symmetry axis and, by a rough count from the net moment, may have their d level partly filled, and no run started from a Jahn–Teller distortion that alternates from ion to ion. So r²SCAN+U could have missed a gap that needs such a distortion, or an order of the orbitals or charges.", "Occupations of the d shells' natural orbitals, out of 1 for each spin, with U = 2.7 eV on Mo: Mo, majority 0.96 × 3, 0.28 × 2 and minority 0.26 × 2, 0.19 × 3.", "The electrons with a U may settle in several states, and this is the lowest that a search found in this cell.", "Its Fermi level lies about 0.9 eV above a gap of about 1.1 eV, with 1 electron between them for every 15 atoms.", "The crystal comes out as a metal with its U, which suits insulators: a U favours moments, and an order of charges or orbitals that would open a gap can be missed."]}, "run_times": {"relaxation_and_ground_state": ["The learned potential PET-MAD, first guess at the structure, which DFT may not use (15 atoms): 14 s on 4 vCPUs (Intel Xeon).", "r²SCAN+U single point, 6 runs (15 atoms): from 7 s (36 k-points, spin-polarised, light settings) to 19 s (4×4×4 k-mesh, spin-polarised) on 4 vCPUs (AMD EPYC), summing to 75 s.", "r²SCAN+U single point, 7 runs (spin-polarised): from 10 s (30 atoms, 72 k-points, light settings) to 41 s (60 atoms, 144 k-points) on 16 vCPUs (AMD EPYC), summing to 2.3 min.", "r²SCAN+U search for the lowest filling of the orbitals, 2 runs (15 atoms, 18 k-points, spin-polarised, light settings): 7 s each on 4 vCPUs (AMD EPYC).", "r²SCAN+U relaxation, 3 runs (spin-polarised): from 20 s (15 atoms, 243 k-points, 7 steps) to 73 s (60 atoms, 98 k-points, 4 steps) on 16 vCPUs (AMD EPYC), summing to 2.0 min.", "r²SCAN+U single point with band energies, 2 runs (15 atoms, 525 k-points, spin-polarised): 15 s (bands at 21 k-points) and 39 s (bands at 131 k-points) on 16 vCPUs (AMD EPYC).", "r²SCAN+U single point with density of states (15 atoms, 100 k-points, 800-point k-mesh for the density of states, spin-polarised): 14 s on 16 vCPUs (AMD EPYC).", "r²SCAN+U+SOC single point with density of states (15 atoms, 100 k-points, 800-point k-mesh for the density of states): 1.9 min on 16 vCPUs (AMD EPYC).", "Together these used 2.1 vCPU-hours."]}}